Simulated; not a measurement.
{"series": "Ions by the loss of Et from SiHₙEt2, in the gas", "what_changes": "the number of H ligands, n", "about": "These values are gathered from the members' own records, and the series may have further members that aren't given here. A pair of members is compared in the methods that have both. The methods disagree on it if two put it in opposite orders, each by more than any stated margin, and it's otherwise too close to tell if one is within that margin. Signs are counted likewise. A percentage is null where the mean size is within the margin. Agreement between methods doesn't show that they're right.", "quantities": [{"quantity": "the threshold at 0 K of dissociative attachment, with the electron on what is lost, in eV", "methods_and_checks": ["A threshold is the least energy that an electron has to bring for the parts at rest, with no barrier or resonance calculated, and a negative one means that the step gives out energy. Single points in PySCF, in a triple-zeta basis with diffuse functions (quadruple zeta for CCSD(T)), on ωB97X-D3(BJ) structures, with a shared spin–orbit shift and, unless the value is vertical, zero-point energy. A member may never have been made. Each ion has the lowest form that any start reached. Other isomers weren't searched for, and may lie lower. Thresholds of attachment aren't checked against measurements."], "members": [{"member": "e⁻ + SiEt2 → SiEt + C2H5⁻", "ωB97M-V": 3.28, "PBE0-D3(BJ)": 3.24, "r²SCAN-D4": 3.14, "B2GP-PLYP-D3(BJ)": 3.23, "CCSD(T)": 3.21}, {"member": "e⁻ + SiHEt2 → SiHEt + C2H5⁻", "ωB97M-V": 2.68, "PBE0-D3(BJ)": 3.03, "r²SCAN-D4": 3.05, "B2GP-PLYP-D3(BJ)": 2.95, "CCSD(T)": 2.8}, {"member": "e⁻ + SiH2Et2 → SiH2Et + C2H5⁻", "ωB97M-V": 3.93, "PBE0-D3(BJ)": 3.86, "r²SCAN-D4": 3.73, "B2GP-PLYP-D3(BJ)": 3.9, "CCSD(T)": 3.87}], "agreement": {"margin": 0.05, "all methods": {"on_each_member's_sign": {"agree": 3, "disagree": 0}, "on_each_pair's_order": {"agree": 3, "disagree": 0}}, "PBE0-D3(BJ) against ωB97M-V": {"on_each_member's_sign": {"agree": 3, "disagree": 0}, "on_each_pair's_order": {"agree": 3, "disagree": 0}, "mean_difference": 0.08, "mean_absolute_difference_as_percent_of_the_mean_size": 4.7, "mean_absolute_difference_in_changes_between_members_as_percent_of_their_mean_size": 33.6}, "r²SCAN-D4 against ωB97M-V": {"on_each_member's_sign": {"agree": 3, "disagree": 0}, "on_each_pair's_order": {"agree": 3, "disagree": 0}, "mean_difference": 0.01, "mean_absolute_difference_as_percent_of_the_mean_size": 7.2, "mean_absolute_difference_in_changes_between_members_as_percent_of_their_mean_size": 45.6}, "B2GP-PLYP-D3(BJ) against ωB97M-V": {"on_each_member's_sign": {"agree": 3, "disagree": 0}, "on_each_pair's_order": {"agree": 3, "disagree": 0}, "mean_difference": 0.0633, "mean_absolute_difference_as_percent_of_the_mean_size": 3.5, "mean_absolute_difference_in_changes_between_members_as_percent_of_their_mean_size": 25.6}, "CCSD(T) against ωB97M-V": {"on_each_member's_sign": {"agree": 3, "disagree": 0}, "on_each_pair's_order": {"agree": 3, "disagree": 0}, "mean_difference": -0.00333, "mean_absolute_difference_as_percent_of_the_mean_size": 2.5, "mean_absolute_difference_in_changes_between_members_as_percent_of_their_mean_size": 15.2}}}, {"quantity": "the threshold at 0 K of dissociative ionisation, in eV", "methods_and_checks": ["A threshold is the least energy that an electron has to bring for the parts at rest, with no barrier or resonance calculated, and a negative one means that the step gives out energy. Single points in PySCF, in a triple-zeta basis with diffuse functions (quadruple zeta for CCSD(T)), on ωB97X-D3(BJ) structures, with a shared spin–orbit shift and, unless the value is vertical, zero-point energy. A member may never have been made. Each ion has the lowest form that any start reached. Other isomers weren't searched for, and may lie lower. The check that follows covers only the members that are marked as within it. On 16 measured thresholds of dissociative ionisation (of halomethanes, three hydrides and three carbonyls), ωB97M-V is off by a mean of 0.25 eV (2.1%), which passes the limit of 3% that was set beforehand, as do its trends."], "members": [{"member": "e⁻ + SiEt2 → SiEt⁺ + C2H5 + 2 e⁻", "ωB97M-V": 9.6, "PBE0-D3(BJ)": 9.66, "r²SCAN-D4": 9.56, "B2GP-PLYP-D3(BJ)": 9.66, "CCSD(T)": 9.81}, {"member": "e⁻ + SiHEt2 → SiHEt⁺ + C2H5 + 2 e⁻", "ωB97M-V": 10.5, "PBE0-D3(BJ)": 10.52, "r²SCAN-D4": 10.4, "B2GP-PLYP-D3(BJ)": 10.55, "CCSD(T)": 10.68}, {"member": "e⁻ + SiH2Et2 → SiH2Et⁺ + C2H5 + 2 e⁻", "ωB97M-V": 10.62, "PBE0-D3(BJ)": 10.57, "r²SCAN-D4": 10.46, "B2GP-PLYP-D3(BJ)": 10.61, "CCSD(T)": 10.73}], "agreement": {"margin": 0.05, "all methods": {"on_each_member's_sign": {"agree": 3, "disagree": 0}, "on_each_pair's_order": {"agree": 2, "disagree": 0, "too_close_to_tell": 1}}, "PBE0-D3(BJ) against ωB97M-V": {"on_each_member's_sign": {"agree": 3, "disagree": 0}, "on_each_pair's_order": {"agree": 2, "disagree": 0, "too_close_to_tell": 1}, "mean_difference": 0.01, "mean_absolute_difference_as_percent_of_the_mean_size": 0.4, "mean_absolute_difference_in_changes_between_members_as_percent_of_their_mean_size": 10.8}, "r²SCAN-D4 against ωB97M-V": {"on_each_member's_sign": {"agree": 3, "disagree": 0}, "on_each_pair's_order": {"agree": 3, "disagree": 0}, "mean_difference": -0.1, "mean_absolute_difference_as_percent_of_the_mean_size": 1.0, "mean_absolute_difference_in_changes_between_members_as_percent_of_their_mean_size": 11.8}, "B2GP-PLYP-D3(BJ) against ωB97M-V": {"on_each_member's_sign": {"agree": 3, "disagree": 0}, "on_each_pair's_order": {"agree": 3, "disagree": 0}, "mean_difference": 0.0333, "mean_absolute_difference_as_percent_of_the_mean_size": 0.4, "mean_absolute_difference_in_changes_between_members_as_percent_of_their_mean_size": 6.9}, "CCSD(T) against ωB97M-V": {"on_each_member's_sign": {"agree": 3, "disagree": 0}, "on_each_pair's_order": {"agree": 2, "disagree": 0, "too_close_to_tell": 1}, "mean_difference": 0.167, "mean_absolute_difference_as_percent_of_the_mean_size": 1.6, "mean_absolute_difference_in_changes_between_members_as_percent_of_their_mean_size": 9.8}}}, {"quantity": "the threshold at 0 K of dissociative attachment, with the electron on what remains, in eV", "methods_and_checks": ["A threshold is the least energy that an electron has to bring for the parts at rest, with no barrier or resonance calculated, and a negative one means that the step gives out energy. Single points in PySCF, in a triple-zeta basis with diffuse functions (quadruple zeta for CCSD(T)), on ωB97X-D3(BJ) structures, with a shared spin–orbit shift and, unless the value is vertical, zero-point energy. A member may never have been made. Each ion has the lowest form that any start reached. Other isomers weren't searched for, and may lie lower. Thresholds of attachment aren't checked against measurements."], "members": [{"member": "e⁻ + SiEt2 → SiEt⁻ + C2H5", "ωB97M-V": 2.27, "PBE0-D3(BJ)": 1.89, "r²SCAN-D4": 1.63, "B2GP-PLYP-D3(BJ)": 2.08, "CCSD(T)": 2.08}, {"member": "e⁻ + SiHEt2 → SiHEt⁻ + C2H5", "ωB97M-V": 1.77, "PBE0-D3(BJ)": 1.76, "r²SCAN-D4": 1.61, "B2GP-PLYP-D3(BJ)": 1.83, "CCSD(T)": 1.75}, {"member": "e⁻ + SiH2Et2 → SiH2Et⁻ + C2H5", "ωB97M-V": 2.42, "PBE0-D3(BJ)": 2.37, "r²SCAN-D4": 2.22, "B2GP-PLYP-D3(BJ)": 2.48, "CCSD(T)": 2.42}], "agreement": {"margin": 0.05, "all methods": {"on_each_member's_sign": {"agree": 3, "disagree": 0}, "on_each_pair's_order": {"agree": 2, "disagree": 0, "too_close_to_tell": 1}}, "PBE0-D3(BJ) against ωB97M-V": {"on_each_member's_sign": {"agree": 3, "disagree": 0}, "on_each_pair's_order": {"agree": 3, "disagree": 0}, "mean_difference": -0.147, "mean_absolute_difference_as_percent_of_the_mean_size": 6.8, "mean_absolute_difference_in_changes_between_members_as_percent_of_their_mean_size": 56.9}, "r²SCAN-D4 against ωB97M-V": {"on_each_member's_sign": {"agree": 3, "disagree": 0}, "on_each_pair's_order": {"agree": 2, "disagree": 0, "too_close_to_tell": 1}, "mean_difference": -0.333, "mean_absolute_difference_as_percent_of_the_mean_size": 15.5, "mean_absolute_difference_in_changes_between_members_as_percent_of_their_mean_size": 73.8}, "B2GP-PLYP-D3(BJ) against ωB97M-V": {"on_each_member's_sign": {"agree": 3, "disagree": 0}, "on_each_pair's_order": {"agree": 3, "disagree": 0}, "mean_difference": -0.0233, "mean_absolute_difference_as_percent_of_the_mean_size": 4.8, "mean_absolute_difference_in_changes_between_members_as_percent_of_their_mean_size": 38.5}, "CCSD(T) against ωB97M-V": {"on_each_member's_sign": {"agree": 3, "disagree": 0}, "on_each_pair's_order": {"agree": 3, "disagree": 0}, "mean_difference": -0.07, "mean_absolute_difference_as_percent_of_the_mean_size": 3.3, "mean_absolute_difference_in_changes_between_members_as_percent_of_their_mean_size": 29.2}}}]}